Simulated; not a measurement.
{"formula": "HfZrIrCu", "space_group": "F-43m", "property": "Mössbauer parameters", "of": {"nucleus": "193Ir"}, "method": {"name": "r²SCAN", "program": "dft", "known_error": "In our tests its isomer shifts missed 7 measured ones by 0.12 mm/s on average, of a range of 2.5, but none was in an alloy."}, "notes": ["The parameters are for atoms at rest. They are calculated with harder PAW data than usual. Velocities are for the γ ray of 73 keV.", "The isomer shift is against Ir metal, from the density at the nucleus by a straight line that is fitted to the measured shifts of 7 sites. So few sites make the known error itself unsure, and five of them are complex ions, which we calculated in salts of our own choice.", "The values leave out spin–orbit coupling."], "values": {"sites": {"Ir": {"isomer_shift_mm_per_s": 2.07, "quadrupole_splitting_mm_per_s": 0}}}, "structure": {"cell": {"a": 6.527}, "sites": [["Hf", "4a", 0, 0, 0], ["Zr", "4b", 0.5, 0.5, 0.5], ["Ir", "4c", 0.25, 0.25, 0.25], ["Cu", "4d", 0.75, 0.75, 0.75]], "relaxed_in": "r²SCAN", "starting_structure": "a calculated one from the Alexandria database"}, "ground_state": {"method": "r²SCAN", "program": "dft", "energy_above_hull_meV_per_atom": 76, "magnetic_order": "none"}, "notes_on_the_results": {"notes": ["By Löwdin's projections, Ir's d orbitals hold 7.96 electrons. These counts move charge from anions to cations, so they compare only between sites with like neighbours, and to about 0.03 electron."]}, "run_times": {"this_property": ["r²SCAN single point with electric field gradients, 2 runs (4 atoms, 800 eV cutoff): 65 s (18×18×18 k-mesh) and 2.1 min (24×24×24 k-mesh) on 4 vCPUs (AMD EPYC).", "r²SCAN single point (4 atoms, 15×15×15 k-mesh): 12 s on 4 vCPUs (AMD EPYC).", "Together these used 13 vCPU-minutes."]}}